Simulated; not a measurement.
{"formula": "TlAs2O6", "space_group": "P-31m", "property": "band gap", "method": {"name": "HSE06, without phonons or spin–orbit coupling, but for the values that name the coupling", "program": "dft", "known_error": "In our tests on 150 semiconductors to which it gave 1 to 4 eV, HSE06 missed the measured gap by 0.3 eV on average, and was up to about 1 eV too narrow in ionic ones."}, "notes": ["The change that spin–orbit coupling makes to the gap is from HSE06 made self-consistent with it."], "values": {"band_gap_eV": 2.17, "gap_type": "indirect", "valence_top_at": "M", "conduction_bottom_at": "A", "least_direct_gap_eV": 2.58, "least_direct_gap_at": "A", "band_gap_with_spin_orbit_eV": 2.17, "least_direct_gap_with_spin_orbit_eV": 2.58}, "structure": {"cell": {"a": 4.868, "c": 11.154}, "sites": [["Tl", "1a", 0, 0, 0], ["Tl", "1b", 0, 0, 0.5], ["As", "4h", "1/3", "2/3", 0.2201], ["O", "6k", 0.3749, 0, 0.1227], ["O", "6k", 0.3809, 0, 0.6935]], "relaxed_in": "r²SCAN", "starting_structure": "a calculated one from the Open Quantum Materials Database"}, "ground_state": {"method": "r²SCAN", "program": "dft", "energy_above_hull_meV_per_atom": 0, "band_gap_eV": 1.52, "band_gap_with_spin_orbit_eV": 1.51, "magnetic_order": "none"}, "run_times": {"this_property": ["HSE06 single point with band energies (18 atoms, 48 k-points, bands at 2 k-points): 25 s on 16 vCPUs (AMD EPYC).", "HSE06 single point (18 atoms, 32 k-points): 16 s on 16 vCPUs (AMD EPYC).", "HSE06+SOC single point (18 atoms, 32 k-points): 1.8 min on 16 vCPUs (AMD EPYC).", "Together these used 40 vCPU-minutes."]}}